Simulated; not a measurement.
{"formula": "BiI3", "space_group": "R-3", "property": "the band gap in LAK, TASK, mTASK or HLE17, semilocal stand-ins for a hybrid", "method": {"name": "a meta-GGA made for gaps, starting from the crystal as relaxed in r²SCAN+rVV10", "program": "VASP 6.6.1", "settings": {"functional": "mTASK"}, "run_in": "mTASK", "in_general": "Each meta-GGA is self-consistent on the ground state's structure and magnetic order, without spin–orbit coupling. In our tests against measured gaps, mean errors for s–p semiconductors and wide-gap insulators were: TASK +0.1 and −0.5 eV, mTASK +0.4 and +0.5, LAK −0.2 and −2.4, HLE17 −0.3 and −1.7, and r²SCAN −0.6 and −2.5. All were low for oxides with empty d shells, and TASK averaged −0.7 in oxides and fluorides. VASP gives the levels, and our own scripts find the band edges. Any check in GPAW calls Libxc through a wrapper of our own for LAK and HLE17, and makes some of its PAW files afresh.", "caveats": ["With Tl, Pb or Bi, mTASK's gaps lay 1.0 eV over the measured ones on average in our six tests, partly for want of spin–orbit coupling."]}, "notes": ["With Tl, Pb or Bi, mTASK's gaps lay 1.0 eV over the measured ones on average in our six tests, partly for want of spin–orbit coupling."], "values": {"band_gap_in_mTASK_in_eV": 3.49, "excess_of_the_least_direct_gap_over_the_band_gap_in_mTASK_in_eV": 0.03}, "structure": {"cell": {"a": 7.55, "c": 20.871}, "sites": [["Bi", "6c", 0, 0, 0.1666], ["I", "18f", 0.0033, 0.3353, 0.9198]], "relaxed_in": "r²SCAN+rVV10", "starting_structure": "a measured one from the Crystallography Open Database"}, "notes_on_the_results": {"notes": ["Band gap in mTASK, by VASP, on the structure that r²SCAN+rVV10 gave: 3.49 eV, indirect, from a point near k = (0.05, 0, 1.08) to the zone-boundary point k = (0, 0.5, 1). The least direct gap is 3.52 eV, at a point near k = (0.05, 0.19, 0.59). Here k is in the reciprocal axes of the conventional cell.", "Band gap in r²SCAN+rVV10 itself, by our DFT code in the ground state: 2.72 eV, indirect, from a point near k = (0.09, 0.11, 0.76) to a point near k = (0, 0, 1)."]}, "run_times": {"this_calculation": ["VASP, mTASK ground state and band-edge search (8 atoms, 3×3×3 k-mesh): 6.6 min on 16 vCPUs (AMD EPYC)."]}}